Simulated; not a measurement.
{"formula": "LiNbO3", "space_group": "R-3", "property": "point defect", "of": {"defect": "interstitial O"}, "method": {"name": "HSE06 supercell at one k-point, with the atoms held where r²SCAN left them after a search in PBEsol, and corrected for its size", "program": "VASP 6.6.1, with our DFT code for the band gap and the permittivities, and pydefect 0.10.1 for the correction", "known_error": "This sort of defect wasn't checked systematically, but donors' levels deeper than 0.1 eV were 0.3 eV from measured ones on average, and anion vacancies' 0.5 eV."}, "notes": ["Charges from +4 to −2 were calculated, in a supercell of 80 atoms whose images lie 10.4 Å apart. There, at one mean-value k-point, away from Γ, VASP relaxed 26 defect structures with PBEsol, and then, with r²SCAN, the best at each charge that the defect held. A relaxation stops, often at its first step in the second functional, once it is predicted to gain under 4 meV more in the first or 8 meV in the second, and that gain is counted. One that runs out of steps may have up to 50 meV left. The size correction (after Kumagai and Oba) uses a static permittivity of 11 to 27 by axis.", "Each charge's spin was chosen at a k-point that splits degenerate levels, and in PBEsol unless another came close there, so a higher one may be the true one. Only its likeliest places were calculated, so a lower one may have been missed. Only the nearest neighbours are listed, so longer bonds may be left out.", "The remaining notes are on the crystal's structure and ground state.", "A real form can lie above another if it is made at high pressure or temperature. DFT can also misrank two forms, as r²SCAN puts rutile above anatase, and hcp Co above bcc.", "In a wide-gap oxide of Ti, V, Nb, Ta, Mo or W, the gap in r²SCAN is typically 0 to 15% below the measured edge of absorption, by our tests."], "caution": "Some of these results are doubtful; see the notes after them.", "structure": {"cell": {"a": 5.209, "c": 14.218}, "sites": [["Li", "6c", 0, 0, 0.1432], ["Nb", "6c", 0, 0, 0.3562], ["O", "18f", 0.0289, 0.3173, 0.2556]], "relaxed_in": "r²SCAN", "starting_structure": "a measured one from the Crystallography Open Database"}, "values": {"host_band_gap_eV": 5.5, "stable_charges": [4, 3, 2, 1, 0, -2], "transition_levels": [{"charges": "+4/+3", "above_valence_band_eV": 0.28, "below_conduction_band_eV": 5.21}, {"charges": "+3/+2", "above_valence_band_eV": 1.06, "below_conduction_band_eV": 4.43}, {"charges": "+2/+1", "above_valence_band_eV": 1.39, "below_conduction_band_eV": 4.1}, {"charges": "+1/0", "above_valence_band_eV": 1.51, "below_conduction_band_eV": 3.98}, {"charges": "0/-2", "above_valence_band_eV": 3.55, "below_conduction_band_eV": 1.95}]}, "ground_state": {"method": "r²SCAN", "program": "our DFT code", "energy_above_hull_meV_per_atom": 31, "magnetic_order": "none"}, "notes_on_the_results": {"notes": ["VASP then ran HSE06 on seven of the defect's structures and on the perfect cell, with the atoms held. Those are the states that were stable in r²SCAN or might become so, and the hybrid hasn't tested any other charge. The valence-band top is the perfect cell's highest level, moved by r²SCAN's step from its k-point to the true top, and the gap of 5.5 eV is HSE06's by our DFT code.", "As the Fermi level rises through the gap, the defect's charge goes from +4 to +3, then +2, then +1, then 0, then −2. (+4/+3) lies 0.28 eV above the valence-band top and 5.21 eV below the conduction-band bottom. (+3/+2) lies 1.06 eV above the valence-band top and 4.43 eV below the conduction-band bottom. (+2/+1) lies 1.39 eV above the valence-band top and 4.10 eV below the conduction-band bottom. (+1/0) lies 1.51 eV above the valence-band top and 3.98 eV below the conduction-band bottom. (0/−2) lies 3.55 eV above the valence-band top and 1.95 eV below the conduction-band bottom. It takes more than one electron at once (negative U), and there the charge −1 lies 0.27 eV higher.", "Counting from the valence-band top, the study from r²SCAN's energies, in the same gap, has (+4/+3) at 0.68 eV; (+3/+2) at 1.01 eV; (+2/+1) at 1.26 eV; (+1/0) at 1.56 eV; (0/−2) at 3.48 eV.", "At a charge of −2, it has 2 Li at 1.97 to 2.01 Å, 2 Nb at 2.06 Å and 3 O at 2.24 to 2.39 Å, and one O atom has moved 0.8 Å away from it. At a charge of 0, it has 1 O at 1.48 Å. At a charge of +1, with one unpaired electron and 82% of the atoms' spin on two O, it has 1 O at 1.36 Å. At a charge of +2, it has 2 O at 1.47 to 1.50 Å. At a charge of +3, with one unpaired electron and 88% of the atoms' spin on three O, it has 2 O at 1.37 Å.", "At a charge of +4, HSE06 leaves a force of 1.9 eV/Å, net of any in the perfect cell, on an atom, so that state might gain up to some tenths of an eV by relaxing.", "That near the valence-band top, and at so high a charge, (+4/+3) may not lie in the gap at all, given the error of the correction for the cell's size.", "The charge +1 is stable by only 0.06 eV, which is within this method's error, so it may not be stable at all. In the study in r²SCAN, the last hole at a charge of +4 is bound hardly more deeply, if at all, than one that traps itself in the perfect crystal, which gains 0.77 eV with its self-interaction avoided. So it may belong or pass to the host, and that charge may not be stable. In such a compound of Nb, HSE06's gap may be too wide as well as too narrow, and the levels' depths err with it.", "The remaining notes are on the crystal's structure and ground state.", "The crystal lies 31 meV per atom above another structure of this formula, a measured one (COD 2101175) in space group R3c."]}, "run_times": {"this_property": ["Our DFT code, r²SCAN single point (10 atoms, 98 k-points): 4 s on 4 vCPUs (AMD EPYC).", "Our DFT code, HSE06 single point with band energies (10 atoms, 4×4×4 k-mesh, bands at 3 k-points): 20 s on 16 vCPUs (AMD EPYC).", "Our DFT code, r²SCAN single point with band energies (10 atoms, 196 k-points, bands at 4 k-points): 6 s on 4 vCPUs (AMD EPYC).", "Our DFT code, r²SCAN DFPT Γ-point phonons, permittivity and Born charges with their ground state (10 atoms, 98 k-points, further k-points of its own for the field's response): 13 s on 16 vCPUs (AMD EPYC).", "pydefect, finite-size charge corrections, 33 runs: 2 to 4 s each on 4 vCPUs, summing to 81 s.", "Its runs, timed or not, include those on the perfect crystal, and the semilocal search for the defect's structures."]}}